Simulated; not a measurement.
{"formula": "La3Au2", "space_group": "P4/mbm", "property": "Mössbauer parameters", "of": {"nucleus": "197Au"}, "method": {"name": "r²SCAN", "program": "dft", "known_error": "Those of linear gold(I) were 11 to 38% too small, and those of square-planar gold(III) up to 1.9 mm/s off, most of all where the measured one is near zero."}, "notes": ["Spin–orbit coupling is left out, which can move the gradients at and beside Au. In our tests it moved some heavy elements' by next to nothing, and Bi's in Bi₂Se₃ by over half.", "The line was fitted to shifts from −1.47 to +2.45 mm/s, so one outside that range may be further off."], "structure": {"cell": {"a": 8.526, "c": 4.024}, "sites": [["La", "2a", 0, 0, 0], ["La", "4h", 0.1638, 0.6638, 0.5], ["Au", "4g", 0.3723, 0.8723, 0]], "relaxed_in": "r²SCAN", "starting_structure": "a calculated one from the Alexandria database"}, "values": {"sites": {"Au": {"isomer_shift_mm_per_s": null, "quadrupole_splitting_mm_per_s": 2.55, "Vzz_1e21_V_per_m2": 23.7, "asymmetry": 0.29, "Vzz_axis": "along c"}}}, "ground_state": {"method": "r²SCAN", "program": "dft", "energy_above_hull_meV_per_atom": 36, "magnetic_order": "none"}, "notes_on_the_results": {"notes": ["The parameters are for atoms at rest. Velocities are for the γ ray of 77.3 keV. The splitting has the sign of eQVzz, for the ground level's tabulated quadrupole moment Q of +547 mb (Stone, IAEA, INDC(NDS)-0833, 2021).", "At Au the isomer shift comes out as +7.03 mm/s.", "By Löwdin's projections in the DFT code, Au's d orbitals hold 9.56 electrons, and dxy + dx²−y² − (dxz + dyz)/2 − dz² is −0.03, with z along the axis of Vzz. These counts move charge from anions to cations, so they compare only between sites with like neighbours, and to about 0.03 electron. A positive imbalance makes Vzz more positive, but uneven p orbitals, which aren't counted, often outweigh it.", "The isomer shift is against a source in Pt, from the density at the nucleus by a straight line that is fitted to the measured shifts of 12 sites. It misses those by nearly a fifth of their range, so the shift isn't given as a value."]}, "run_times": {"this_property": ["r²SCAN single point with electric field gradients (10 atoms, 1,372 k-points): 3.6 min on 4 vCPUs (Intel Xeon).", "r²SCAN single point with electric field gradients on a coarser k-mesh as a check (10 atoms, 648 k-points): 45 s on 4 vCPUs (Intel Xeon).", "r²SCAN single point (10 atoms, 300 k-points): 31 s on 4 vCPUs (AMD EPYC).", "Together these used 20 vCPU-minutes."]}}